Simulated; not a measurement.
{"formula": "Si3N4", "space_group": "P31c", "property": "point defect", "of": {"defect": "As on N's site", "site": ["N", "6c", 0.0034, 0.6852, 0.0386]}, "method": {"name": "HSE06 supercell at one k-point, with the atoms relaxed from where r²SCAN left them after a search in PBEsol, and corrected for its size, with r²SCAN's changes of energy in a larger supercell of 168 atoms", "program": "VASP 6.6.1, with our DFT code for the band gap and the permittivities, and pydefect 0.10.1 for the correction", "known_error": "This sort of defect wasn't checked systematically, but donors' levels deeper than 0.1 eV were 0.3 eV from measured ones on average, and anion vacancies' 0.5 eV; those tests had no larger supercell and no relaxation in the hybrid. This method failed a later check on impurities of many sorts, though it would have passed without the cases in Ge. It missed 11 of 52 measured levels, and we allowed at most a fifth. With each missed one put at a band edge, it was off by 17% of the gap on average, and a guess of mid-gap by 24%. That leaves out 54 more, which it hadn't settled or hadn't been run for. Of the 33 in hosts other than Ge it missed 2, and was off by 9%, against that guess's 24%."}, "notes": ["The remaining notes are on the crystal's structure and ground state.", "The gap in r²SCAN is typically 20 to 30% too narrow, by our tests."], "caution": "Some of these results are doubtful; see the notes after them.", "values": {"host_band_gap_eV": 6.13, "stable_charges": [2, 1, 0, -2, -4], "further_charges_may_be_stable": true, "transition_levels": [{"charges": "+2/+1", "above_valence_band_eV": 0.94, "below_conduction_band_eV": 5.2}, {"charges": "+1/0", "above_valence_band_eV": 1.23, "below_conduction_band_eV": 4.91}, {"charges": "0/-2", "above_valence_band_eV": 5.21, "below_conduction_band_eV": 0.93}, {"charges": "-2/-4", "above_valence_band_eV": 5.74, "below_conduction_band_eV": 0.4}], "capture_of_a_carrier": {"charge_before": 1, "captures": "electron", "zero_phonon_line_eV": 4.91, "relaxation_energy_eV": 0.82, "mean_phonon_energy_meV": 79, "huang_rhys_factor": 10.3, "classical_barrier_to_nonradiative_capture_eV": 5.09, "emission_peak_if_radiative_eV": 4.09, "emission_width_at_300_K_eV": 0.63}}, "structure": {"cell": {"a": 7.752, "c": 5.62}, "sites": [["Si", "6c", 0.082, 0.5125, 0], ["Si", "6c", 0.0863, 0.8329, 0.2921], ["N", "2a", 0, 0, 0.2927], ["N", "2b", "1/3", "2/3", 0.9444], ["N", "6c", 0.0034, 0.6852, 0.0386], ["N", "6c", 0.0455, 0.3902, 0.2727]], "relaxed_in": "r²SCAN", "starting_structure": "a calculated one from the Materials Project"}, "ground_state": {"method": "r²SCAN", "program": "our DFT code", "energy_above_hull_meV_per_atom": 0, "magnetic_order": "none"}, "notes_on_the_results": {"notes": ["Charges from +4 to −4 were calculated, in a supercell of 84 atoms whose images lie 9.6 Å apart. There, at one mean-value k-point, away from Γ, VASP relaxed 127 defect structures with PBEsol, and then, with r²SCAN, the best at each charge that the defect held. A relaxation stops, often at its first step in the second functional, once it is predicted to gain under 4 meV more in the first or 8 meV in the second, and that gain is counted. One that runs out of steps may have up to 50 meV left. The size correction (after Kumagai and Oba) uses a static permittivity of 7.6 to 7.8 by axis. Each of three sites of N had its own search through the charges. The numbers here are for the site N3, on which the defect costs least in r²SCAN, to within 0.1 eV, in mid-gap. Of the four sites that N has, only three were calculated.", "VASP then relaxed the perfect cell and nine of the defect's structures in HSE06, on the same lattice. The perfect cell's atoms moved by up to 0.01 Å, which gained 0.00 eV, and the defect's structures were given the same moves beforehand. The valence-band top is the perfect cell's highest level, moved by r²SCAN's step from its k-point to the true top, and the gap of 6.1 eV is HSE06's by our DFT code.", "With r²SCAN, VASP also relaxed the states that are stable or nearly so in a larger supercell, of 168 atoms whose images lie 13.4 Å apart, and corrected them likewise. That changed their energies by +0.04 eV at +4, +0.13 eV at +3, −0.07 eV at +2, −0.06 eV at +1, −0.06 eV at 0, −0.01 eV at −1, +0.04 eV at −2, −0.01 eV at −3 and −0.03 eV at −4. HSE06 wasn't run in that cell, and its energies at those charges are given the same changes.", "As the Fermi level rises through the gap, the defect's charge goes from +2 to +1, then 0, then −2, then −4. (+2/+1) lies 0.94 eV above the valence-band top and 5.20 eV below the conduction-band bottom. (+1/0) lies 1.23 eV above the valence-band top and 4.91 eV below the conduction-band bottom. (0/−2) lies 5.21 eV above the valence-band top and 0.93 eV below the conduction-band bottom. It takes more than one electron at once (negative U), and there the charge −1 lies 0.21 eV higher. (−2/−4) lies 5.74 eV above the valence-band top and 0.40 eV below the conduction-band bottom. It takes more than one electron at once, but there the charge −3 lies 0.03 eV higher, so near that a negative U isn't shown.", "Counting from the valence-band top, the study from r²SCAN's energies, in the same gap, has (+4/+2) at 0.06 eV; (+2/+1) at 0.89 eV; (+1/0) at 1.35 eV; (0/−2) at 5.26 eV; (−2/−3) at 5.73 eV; (−3/−4) at 5.81 eV.", "At a charge of 0, it has 3 Si at 2.15 to 2.21 Å, where N had 3 Si at 1.73 Å, and lies 0.8 Å off the site. At a charge of +1, with one unpaired electron and 58% of the atoms' spin on one As, it has 3 Si at 2.17 to 2.25 Å, where N had 3 Si at 1.73 Å, and lies 0.6 Å off the site. At a charge of −2, it has 4 Si at 2.21 to 2.60 Å and 3 N at 2.60 to 2.69 Å, where N had 3 Si at 1.73 Å, and lies 1.5 Å off the site. At a charge of +2, it has 1 N at 2.11 Å and 2 Si at 2.22 to 2.31 Å, where N had 3 Si at 1.73 Å (of which 1 Si is now 2.82 Å away), and lies 1.0 Å off the site, and one Si atom has moved 0.7 Å away from the defect's site. At a charge of −4, it has 3 Si at 2.34 to 2.46 Å and 3 N at 2.65 to 2.82 Å, where N had 3 Si at 1.73 Å and 2 N at 2.88 Å (of which 1 Si is now 2.90 Å away), and lies 2.0 Å off the site.", "At a charge of +4 it can rearrange, but the best such structure that was found misses being stable by 0.12 eV where it comes nearest: it has 3 N at 2.15 to 2.39 Å, where N had 3 Si at 1.73 Å (of which 3 Si are now 2.67 to 3.28 Å away), and lies 1.9 Å off the site, and one Si atom has moved 0.7 Å away from the defect's site.", "The defect's own relaxation in HSE06 gained 0.06 eV at +4, 0.04 eV at +3, 0.01 eV at +2, 0.02 eV at +1, 0.02 eV at 0, 0.01 eV at −1, 0.01 eV at −2, 0.01 eV at −3 and 0.01 eV at −4.", "At a charge of +1 the defect can capture an electron from the conduction-band bottom, which frees 4.91 eV. The atoms then move, by 2.0 amu^½ Å in mass-weighted distance, and give 0.82 eV to phonons, so the emission peaks at 4.09 eV. Of that relaxation, 0.24 eV is the correction for the cell's size, mostly for the ions' polarisation beyond it. The motion and its forces are only those within the cell. By the forces that set off that motion, the phonons' mean energy is 79 meV, and so the Huang–Rhys factor is 10. That makes the band 0.60 eV wide at half its height in the cold, and 0.63 eV at 300 K. The two states' parabolas cross 5.1 eV up, which is the classical barrier to capture without light. Any error in HSE06's gap passes into these energies. Stiff modes rule the phonons' mean energy, so the Huang–Rhys factor is a lower bound. In our one test, HSE06 put the emission of C in GaN 0.6 eV too low.", "The levels on the other sites are only for information, and are from r²SCAN's energies in the first supercell, counted from HSE06's valence-band top. On N4 it costs 0.04 eV more in mid-gap, and has (+2/+1) at 0.48 eV; (+1/0) at 1.61 eV; (0/−2) at 5.25 eV; (−2/−3) at 5.35 eV. On N1 it costs 1.15 eV more in mid-gap, and has (+2/+1) at 1.98 eV; (+1/0) at 2.61 eV; (0/−2) at 5.47 eV.", "At a charge of −4 it has moved so far that it is really an interstitial beside a vacancy. An electron that might trap itself beside it wasn't sought. Only the nearest neighbours are listed, so longer bonds may be left out. An element's sites are numbered in the order in which the structure lists them.", "In the study in r²SCAN, the last electron at a charge of −4 is bound hardly more deeply, if at all, than one that traps itself in the perfect crystal, which gains 0.36 eV with its self-interaction avoided. So it may belong or pass to the host, and that charge may not be stable. HSE06 often makes so wide a gap too narrow, by a few tenths of an eV or, in the widest, by over 2 eV, so levels may lie further from one edge or both than is given, and one just inside the true gap may be missed.", "Another form of this crystal is 3 meV per atom lower, so this one may be unstable to a distortion that this supercell can't hold.", "The functionals r²SCAN and HSE06 agree that this defect can turn positive (a donor level) or negative (an acceptor level), but not on its charges: in r²SCAN it is stable at a charge of +4, +2, +1, 0, −2, −3 and −4; in HSE06 at +2, +1, 0, −2 and −4. A level counts here however deep it is, and needn't dope the crystal. Further charges may be stable in each. Of the levels that can be compared, (+1/0) differs most: r²SCAN and HSE06 put it 22% and 20% of the way up their gaps, and differ by 2% of the gap. These results aren't independent: the hybrid starts from r²SCAN's structures and spins and tries no other charge, and r²SCAN takes HSE06's band edges. The defect wasn't calculated in DD-RSH-CAM."]}, "run_times": {"this_property": ["Our DFT code, r²SCAN single point (28 atoms, 36 k-points): 8 s on 4 vCPUs (AMD EPYC).", "Our DFT code, HSE06 single point with band energies (28 atoms, 24 k-points, bands at 1 k-point): 51 s on 16 vCPUs (AMD EPYC).", "Our DFT code, r²SCAN single point with band energies (28 atoms, 80 k-points, bands at 4 k-points): 10 s on 4 vCPUs (AMD EPYC).", "Our DFT code, r²SCAN DFPT Γ-point phonons, permittivity and Born charges with their ground state (28 atoms, 36 k-points, further k-points of its own for the field's response): 52 s on 16 vCPUs (AMD EPYC).", "pydefect, finite-size charge corrections, 150 runs: 2 to 4 s each on 4 vCPUs (AMD EPYC), summing to 6.3 min.", "Its runs, timed or not, include those on the perfect crystal, and the semilocal search for the defect's structures."]}}